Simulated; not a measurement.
{"formula": "V2Au3", "space_group": "P4/nmm", "property": "electric field gradients and quadrupole couplings", "method": {"name": "r²SCAN", "program": "dft", "known_error": "In our tests on 74 crystals, none a known magnet or with a U, 83 quadrupole couplings lay typically 10% from the measured ones, but small ones can be far off, and in four salts with nearly degenerate d orbitals Fe's Mössbauer splittings were mostly 1.6 to 3 times too large."}, "notes": ["The gradients are for atoms at rest. Vzz is the tensor's principal value of largest size. A coupling is the size of eQVzz/h, for the isotope's tabulated quadrupole moment Q (Stone, IAEA, INDC(NDS)-0833, 2021). A site's number counts its element's sites in the structure's order. The gradients are calculated with harder PAW data than usual, which can change the gradients at elements other than Au by about a tenth.", "Spin–orbit coupling is left out, which can move the gradients at and beside Au. In our tests it moved some heavy elements' by next to nothing, and Bi's in Bi₂Se₃ by over half.", "The gradients are those of the magnetic state, whose order, uneven filling of the orbitals or slight distortion can give a site a gradient or an asymmetry that the structure's symmetry forbids. Where it makes a site's atoms differ, the largest is given. An NQR line leaves out the hyperfine field of that order, which would split it.", "The remaining notes are on the crystal's structure and ground state.", "r²SCAN can give a metal moments that are too large, or that the real one lacks, and can choose the wrong order.", "r²SCAN's large moments on V made several metals' volumes over 5% too large in our tests."], "caution": "Some of these results are doubtful; see the notes after them.", "values": {"sites": {"V1": {"Vzz_1e21_V_per_m2": -2.02, "asymmetry": 0.0, "isotope": "51V", "quadrupole_coupling_size_MHz": 2.53, "highest_NQR_line_MHz": 0.543}, "V2": {"Vzz_1e21_V_per_m2": 0.76, "asymmetry": 0.0, "isotope": "51V", "quadrupole_coupling_size_MHz": 0.952, "highest_NQR_line_MHz": 0.204}}}, "structure": {"origin_choice": 2, "cell": {"a": 3.374, "c": 14.441}, "sites": [["V", "2c", 0.25, 0.25, 0.0531], ["V", "2c", 0.25, 0.25, 0.6501], ["Au", "2c", 0.25, 0.25, 0.2534], ["Au", "2c", 0.25, 0.25, 0.4468], ["Au", "2c", 0.25, 0.25, 0.856]], "relaxed_in": "r²SCAN", "starting_structure": "a calculated one from the Open Quantum Materials Database"}, "ground_state": {"method": "r²SCAN", "program": "dft", "energy_above_hull_meV_per_atom": 33, "magnetic_order": "antiferromagnetic"}, "notes_on_the_results": {"notes": ["By Löwdin's projections, Au1's d orbitals hold 9.65 electrons, and dxy + dx²−y² − (dxz + dyz)/2 − dz² is +0.04, with z along the axis of Vzz; Au2's d orbitals hold 9.65 electrons, and dxy + dx²−y² − (dxz + dyz)/2 − dz² is +0.03, with z along the axis of Vzz; Au3's d orbitals hold 9.63 electrons, and dxy + dx²−y² − (dxz + dyz)/2 − dz² is +0.04, with z along the axis of Vzz. These counts move charge from anions to cations, so they compare only between sites with like neighbours, and to about 0.03 electron. A positive imbalance makes Vzz more positive, but uneven p orbitals, which aren't counted, often outweigh it.", "At V1 and V2, a coarser mesh of k-points may change the gradient by up to a quarter, or by 0.04 × 10²¹ V/m² where it is small."]}, "run_times": {"this_property": ["r²SCAN single point with electric field gradients, 2 runs (10 atoms, spin-polarised, 800 eV cutoff): 5.3 min (1,176 k-points) and 7.5 min (2,312 k-points) on 16 vCPUs (Intel Xeon).", "r²SCAN single point (10 atoms, 576 k-points, spin-polarised): 1.9 min on 16 vCPUs (Intel Xeon).", "Together these used 3.9 vCPU-hours."]}}